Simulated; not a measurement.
{"formula": "Ba2NbVO6", "space_group": "I4/mmm", "property": "relaxed structure and formation energy", "method": {"name": "r²SCAN+U (U = 1 eV on V)", "program": "dft", "known_error": "On oxides and halides with a U in our tests, it missed measured formation enthalpies by 0.03 eV per atom and volumes by 1% on average. Its competing phases and elements may have used any of our builds. Put on one zero, their energies agreed within 0.13 meV per atom in nine of ten, but about one magnetic run in fifty ended in another state."}, "notes": ["A learned potential took the relaxation's first steps, and DFT finished it. No distortion of lower symmetry was looked for, except any that an order of spins or orbitals brings, so the crystal may be unstable against one.", "The hull is built from a list of measured and predicted phases of these elements, in the same method. Most of those were relaxed by a learned potential and then loosely by DFT, which in a few left the potential's cell as it was.", "The energies of the metals with a U, and of O₂, F₂ and Cl₂, each have a shift that is fitted to measured formation enthalpies.", "A label such as O1 counts that element's sites, in the structure's order.", "The formation energy is relative to bcc Ba, bcc Nb, V's fitted energy and O₂'s fitted energy.", "The relaxed crystal is itself among the listed phases, one from the Materials Project.", "Its gap is called direct or indirect in the zone of the magnetic cell, which is twice as large as the crystal's primitive cell and folds its bands.", "In our tests on oxides, the gap in r²SCAN with a U missed measured ones by 0.5 eV on average, and was about as often too wide as too narrow.", "r²SCAN+U can choose the wrong magnetic order, or give one to a crystal that really has none."], "caution": "Some of these results are doubtful; see the notes after them.", "values": {"formation_energy_eV_per_atom": -3.156, "energy_above_hull_meV_per_atom": 0, "band_gap_eV": 0.54, "gap_is_direct": false, "least_direct_gap_eV": 0.61, "density_g_per_cm3": 6.43, "volume_Å3_per_atom": 13.29, "magnetic_order": "antiferromagnetic", "kind_of_order_is_decided_in_this_method": true, "net_moment_μB_per_formula_unit": 0.0, "dimensions_of_bonding": 3, "is_polar": false, "nearest_neighbours_Å": {"Nb–O": 2.0, "V–O": 2.01, "Ba–O": 2.84}, "neighbours": {"Ba": "12 O (4 at 2.84 and 8 at 2.87 Å) [BaO₁₂ cuboctahedron]", "Nb": "6 O (2 at 2.00 and 4 at 2.01 Å) [NbO₆ octahedron]", "V": "6 O (4 at 2.01 and 2 at 2.11 Å) [VO₆ octahedron]", "O1": "1 Nb at 2.00 Å, 1 V at 2.11 Å (Nb–O–V 180°) and 4 Ba at 2.84 Å", "O2": "1 Nb at 2.01 Å, 1 V at 2.01 Å (Nb–O–V 180°) and 4 Ba at 2.87 Å"}, "shortest_distances_of_other_pairs_Å": {"Ba–Nb": 3.51, "Ba–V": 3.51}, "lowest_mixture_of_other_formulas": [{"formula": "Ba3Nb2VO9", "space_group": "P-3m1", "share_of_atoms": 0.75, "formation_energy_eV_per_atom": -3.213, "structure_is_from": "Alexandria"}, {"formula": "Ba3V2O8", "space_group": "R-3m", "share_of_atoms": 0.211, "formation_energy_eV_per_atom": -3.077, "structure_is_from": "the Materials Project"}, {"formula": "BaV10O15", "space_group": "Cmce", "share_of_atoms": 0.035, "formation_energy_eV_per_atom": -2.559, "structure_is_from": "the Materials Project"}, {"formula": "V", "share_of_atoms": 0.004}], "energy_above_that_mixture_meV_per_atom": -8}, "structure": {"cell": {"a": 5.687, "c": 8.216}, "sites": [["Ba", "4d", 0, 0.5, 0.25], ["Nb", "2a", 0, 0, 0], ["V", "2b", 0, 0, 0.5], ["O", "4e", 0, 0, 0.2429], ["O", "8h", 0.2498, 0.2498, 0]], "relaxed_in": "r²SCAN+U (U = 1 eV on V)", "before_relaxation": {"source": "a calculated one from the Materials Project", "space_group": "I4/mmm", "cell": {"a": 5.832, "c": 8.172}, "sites": [["Ba", "4d", 0, 0.5, 0.25], ["Nb", "2a", 0, 0, 0], ["V", "2b", 0, 0, 0.5], ["O", "4e", 0, 0, 0.2497], ["O", "8h", 0.2463, 0.2463, 0]]}}, "notes_on_the_results": {"notes": ["Through its 12 O, Ba shares faces with 6 Ba, 4 Nb and 4 V, and corners with 12 Ba. Through its 6 O, Nb shares faces with 8 Ba, and corners with 6 V. Through its 6 O, V shares faces with 8 Ba, and corners with 6 Nb.", "No other structure of this formula was found to lie lower.", "The lowest calculated mixture of competing phases rests on the fitted energy of V, with which that metal's compounds are usually off by 0.1 eV for each of its atoms, and seldom by over 0.3. Alloys and other metal-rich compounds of V are left out in r²SCAN+U, and one of them might lower the mixture.", "Occupations of the d shells' natural orbitals, out of 1 for each spin, with U = 1 eV on V: V, majority 0.97 × 2, 0.27, 0.21, 0.15 and minority 0.23, 0.20, 0.11, 0.09 × 2.", "The electrons with a U may settle in several states, and this is the lowest that a search found in this cell. The orbitals with a U have less symmetry than the starting structure, and the atoms were free to follow."]}, "run_times": {"relaxation_and_ground_state": ["r²SCAN+U single point (10 atoms, 75 k-points, spin-polarised): 12 s on 4 vCPUs (AMD EPYC).", "r²SCAN+U search for the lowest filling of the orbitals, 3 runs (spin-polarised, light settings): from 31 s (20 atoms, 8 k-points) to 67 s (10 atoms, 16 k-points) on 4 vCPUs (AMD EPYC), summing to 2.5 min.", "r²SCAN+U single point, 14 runs: from 9 s (10 atoms, 96 k-points, light settings) to 37 s (20 atoms, 48 k-points, spin-polarised, light settings) on 4 vCPUs (AMD EPYC), summing to 3.9 min.", "r²SCAN+U single point, 9 runs (spin-polarised): from 8 s (20 atoms, 60 k-points, light settings) to 55 s (40 atoms, 60 k-points, light settings) on 16 vCPUs (AMD EPYC), summing to 3.8 min.", "r²SCAN+U relaxation (10 atoms, 5×5×5 k-mesh, spin-polarised, 8 steps): 58 s on 4 vCPUs (AMD EPYC).", "r²SCAN+U relaxation, 4 runs (spin-polarised): from 14 s (10 atoms, 300 k-points, 2 steps) to 71 s (20 atoms, 64 k-points, 10 steps) on 16 vCPUs (AMD EPYC), summing to 2.1 min.", "r²SCAN+U single point with band energies, 3 runs (20 atoms, 192 k-points, spin-polarised): from 23 s (bands at 6 k-points) to 33 s (bands at 78 k-points) on 16 vCPUs (AMD EPYC), summing to 82 s.", "Together these used 2.4 vCPU-hours."]}}